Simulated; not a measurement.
{"formula": "KSrPuCl6", "space_group": "P-31c", "property": "relaxed structure and formation energy", "method": {"name": "r²SCAN+U (U = 1 eV on Pu)", "program": "dft", "known_error": "On 18 oxides and halides of Np and Pu in our tests, each left out of the fit of its elements' energies, it missed measured formation enthalpies by 0.04 eV per atom on average, but, partly against estimated enthalpies, it put some halides 0.05 to 0.27 too low."}, "notes": ["A learned potential took the relaxation's first steps, and DFT finished it. No distortion of lower symmetry was looked for, except any that an order of spins or orbitals brings, so the crystal may be unstable against one.", "The values with spin–orbit coupling rest on a further run, with no atom moved and the spins started along c. All the others leave it out.", "The hull is built from a list of measured and predicted phases of these elements, in the same method. Most of those were relaxed by a learned potential and then loosely by DFT, which in a few left the potential's cell as it was.", "The energies of the metals with a U, and of O₂, F₂ and Cl₂, each have a shift that is fitted to measured formation enthalpies.", "The density takes Pu's mass number as 244.", "The formation energy is relative to bcc K, fcc Sr (ferromagnetic in r²SCAN, unlike the real metal; the moments lower that metal by about 8 meV per Sr atom), Pu's fitted energy and Cl₂'s fitted energy.", "Our list of phases has no other structure of this formula, so none was compared.", "The moments on plutonium are the spins alone, without the orbital moment, which opposes the spin and is usually as large or larger. The real moments on plutonium, and their order, may be quite different, or they may vanish. With five 5f electrons plutonium's real moment is about 1 μB at most, and with six it is zero, so a larger spin here doesn't mean a larger real moment.", "Plutonium has no stable isotope, so this crystal is radioactive.", "The formation energy isn't corrected for spin–orbit coupling.", "In our tests on NpO₂ and PuO₂, the gap in r²SCAN+U was 0.9 to 1.4 eV too narrow (against the measured gaps in McCleskey et al., J. Appl. Phys. 113, 013515, 2013).", "With spin–orbit coupling a gap in r²SCAN+U is usually too narrow, so it needn't be nearer the real one than the gap without.", "r²SCAN+U can choose the wrong magnetic order, or give one to a crystal that really has none."], "caution": "Some of these results are doubtful; see the notes after them.", "values": {"formation_energy_eV_per_atom": -2.517, "energy_above_hull_meV_per_atom": 43, "band_gap_eV": 2.04, "gap_is_direct": true, "least_direct_gap_eV": 2.04, "density_g_per_cm3": 3.16, "volume_Å3_per_atom": 34.07, "magnetic_order": "ferromagnetic", "kind_of_order_is_decided_in_this_method": false, "net_moment_μB_per_formula_unit": 5.0, "band_gap_with_spin_orbit_eV": 1.9, "dimensions_of_bonding": 3, "is_polar": false, "nearest_neighbours_Å": {"Pu–Cl": 2.74, "Sr–Cl": 2.9, "K–Cl": 3.17}, "neighbours": {"K": "6 Cl at 3.17 Å [KCl₆ octahedron, angles 86 to 94°]", "Sr": "6 Cl at 2.90 Å [SrCl₆ octahedron, angles 78 to 96°]", "Pu": "6 Cl at 2.74 Å [PuCl₆ octahedron, angles 84 to 93°]", "Cl": "1 Pu at 2.74 Å, 1 Sr at 2.90 Å and 1 K at 3.17 Å"}, "lowest_mixture_of_other_formulas": [{"formula": "K2PuCl5", "space_group": "Pnma", "share_of_atoms": 0.444, "formation_energy_eV_per_atom": -2.403, "structure_is_from": "the Materials Project"}, {"formula": "SrCl2", "space_group": "Fm-3m", "share_of_atoms": 0.333, "formation_energy_eV_per_atom": -2.837, "structure_is_from": "the Materials Project"}, {"formula": "PuCl3", "space_group": "P6_3/m", "share_of_atoms": 0.222, "formation_energy_eV_per_atom": -2.461, "structure_is_from": "the Materials Project"}], "energy_above_that_mixture_meV_per_atom": 43}, "structure": {"cell": {"a": 7.43, "c": 12.829}, "sites": [["K", "2b", 0, 0, 0], ["Sr", "2c", "1/3", "2/3", 0.25], ["Pu", "2d", "2/3", "1/3", 0.25], ["Cl", "12i", 0.016, 0.3682, 0.6328]], "relaxed_in": "r²SCAN+U (U = 1 eV on Pu)", "before_relaxation": {"source": "a calculated one from the Alexandria database", "space_group": "P-31c", "cell": {"a": 7.465, "c": 13.214}, "sites": [["K", "2b", 0, 0, 0], ["Sr", "2c", "1/3", "2/3", 0.25], ["Pu", "2d", "2/3", "1/3", 0.25], ["Cl", "12i", 0.0181, 0.3701, 0.6364]]}}, "notes_on_the_results": {"notes": ["Through its 6 Cl, Sr shares edges with 3 Pu. Through its 6 Cl, Pu shares edges with 3 Sr. That count leaves out K.", "The magnetic order is undecided, since the lowest states are too close to rank with confidence. The spins lie 7.4 Å or more apart and hardly couple, so they would be paramagnetic at all but the lowest temperatures.", "An order of the f orbitals strains the crystal by up to 0.4% and shifts atoms by up to 0.02 Å, which is averaged out in the structure that is given.", "Occupations of the f shells' natural orbitals, out of 1 for each spin, with U = 1 eV on Pu: Pu, majority 1.00, 0.99 × 4, 0.07, 0.06 and minority 0.04 × 2, 0.03, 0.02, 0.01 × 2, 0.00. These 5f orbitals are found without spin–orbit coupling, which would mix them, so the real states are combinations of them.", "The electrons with a U may settle in several states, and this is the lowest that a search found in this cell. The orbitals with a U have less symmetry than the starting structure, and the atoms were free to follow.", "The band gap is direct, at M. Both edges of the gap belong to the majority spin. The valence bands are as high at L, to within 0.01 eV."]}, "run_times": {"relaxation_and_ground_state": ["The learned potential PET-OMat, first guess at the structure, which DFT may not use (18 atoms): 10 s on 4 vCPUs (AMD EPYC).", "r²SCAN+U single point, 14 runs (18 atoms, spin-polarised): from 37 s (8 k-points, light settings) to 9.8 min (18 k-points) on 4 vCPUs, summing to 42 min.", "r²SCAN+U single point, 8 runs (spin-polarised, light settings): from 14 s (36 atoms, 8 k-points) to 45 s (36 atoms, 12 k-points) on 16 vCPUs, summing to 4.4 min.", "r²SCAN+U search for the lowest filling of the orbitals, 3 runs (18 atoms, spin-polarised, light settings): from 51 s (4 k-points) to 8.6 min (2×2×2 k-mesh) on 4 vCPUs (Intel Xeon), summing to 17 min.", "r²SCAN+U relaxation, 5 runs (18 atoms, spin-polarised): from 2.7 min (60 k-points, 2 steps) to 17 min (18 k-points, 11 steps) on 16 vCPUs (Intel Xeon), summing to 31 min.", "r²SCAN+U single point with band energies, 3 runs (18 atoms, spin-polarised): from 18 s (12 k-points, bands at 12 k-points) to 2.2 min (60 k-points, bands at 58 k-points) on 16 vCPUs, summing to 4.2 min.", "r²SCAN+U+SOC single point with band energies, 2 runs (18 atoms, 12 k-points): 6.1 min (bands at 12 k-points) and 40 min (with a search for the band edges over many further k-points) on 16 vCPUs (Intel Xeon).", "Together these used 27 vCPU-hours."]}}